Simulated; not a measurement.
{"series": "The ions of MoCp2(OH)ₙ, in the gas", "what_changes": "the number of OH ligands, n", "about": "These values are gathered from the members' own records, and the series may have further members that aren't given here. A pair of members is compared in the methods that have both. The methods disagree on it if two put it in opposite orders, each by more than any stated margin, and it's otherwise too close to tell if one is within that margin. Signs are counted likewise. A percentage is null where the mean size is within the margin. Agreement between methods doesn't show that they're right.", "quantities": [{"quantity": "the vertical ionisation energy, in eV", "methods_and_checks": ["Single points in PySCF, in a triple-zeta basis with diffuse functions (quadruple zeta for CCSD(T)), on ωB97X-D3(BJ) structures, with a shared spin–orbit shift and, unless the value is vertical, zero-point energy. A member may never have been made. The check that follows covers only the members that are marked as within it. On 24 measured vertical ionisation energies of transition metals' compounds (d⁰ and d¹⁰ halides and oxides, metallocenes and two carbonyls), ωB97M-V is off by a mean of 0.22 eV (2.3%), which passes the limit of 5% that was set beforehand, as do its trends."], "members": [{"member": "MoCp2", "note": "It's within the check.", "ωB97M-V": 5.93, "PBE0-D3(BJ)": 5.87, "r²SCAN-D4": 5.92, "B2GP-PLYP-D3(BJ)": 5.98}, {"member": "MoCp2(OH)", "ωB97M-V": 5.74, "PBE0-D3(BJ)": 5.75, "r²SCAN-D4": 5.71, "B2GP-PLYP-D3(BJ)": 5.57}, {"member": "MoCp2(OH)2", "ωB97M-V": 6.54, "PBE0-D3(BJ)": 6.39, "r²SCAN-D4": 6.33, "B2GP-PLYP-D3(BJ)": 6.41}], "agreement": {"margin": 0.05, "all methods": {"on_each_member's_sign": {"agree": 3, "disagree": 0}, "on_each_pair's_order": {"agree": 3, "disagree": 0}}, "PBE0-D3(BJ) against ωB97M-V": {"on_each_member's_sign": {"agree": 3, "disagree": 0}, "on_each_pair's_order": {"agree": 3, "disagree": 0}, "mean_difference": -0.0667, "mean_absolute_difference_as_percent_of_the_mean_size": 1.2, "mean_absolute_difference_in_changes_between_members_as_percent_of_their_mean_size": 20.0}, "r²SCAN-D4 against ωB97M-V": {"on_each_member's_sign": {"agree": 3, "disagree": 0}, "on_each_pair's_order": {"agree": 3, "disagree": 0}, "mean_difference": -0.0833, "mean_absolute_difference_as_percent_of_the_mean_size": 1.4, "mean_absolute_difference_in_changes_between_members_as_percent_of_their_mean_size": 25.0}, "B2GP-PLYP-D3(BJ) against ωB97M-V": {"on_each_member's_sign": {"agree": 3, "disagree": 0}, "on_each_pair's_order": {"agree": 3, "disagree": 0}, "mean_difference": -0.0833, "mean_absolute_difference_as_percent_of_the_mean_size": 1.9, "mean_absolute_difference_in_changes_between_members_as_percent_of_their_mean_size": 27.5}}}, {"quantity": "the adiabatic ionisation energy, in eV", "methods_and_checks": ["Single points in PySCF, in a triple-zeta basis with diffuse functions (quadruple zeta for CCSD(T)), on ωB97X-D3(BJ) structures, with a shared spin–orbit shift and, unless the value is vertical, zero-point energy. A member may never have been made. Each ion has the lowest form that any start reached. Other isomers weren't searched for, and may lie lower. The check that follows covers only the members that are marked as within it. On 23 measured adiabatic ionisation energies of transition metals' compounds (small oxides, carbonyls, Cp compounds and three monofluorides), ωB97M-V is off by a mean of 0.22 eV (2.9%), which passes the limit of 5% that was set beforehand, as do its trends."], "members": [{"member": "MoCp2", "note": "It's within the check.", "ωB97M-V": 5.86, "PBE0-D3(BJ)": 5.81, "r²SCAN-D4": 5.84, "B2GP-PLYP-D3(BJ)": 5.9}, {"member": "MoCp2(OH)", "ωB97M-V": 5.62, "PBE0-D3(BJ)": 5.61, "r²SCAN-D4": 5.61, "B2GP-PLYP-D3(BJ)": 5.45}, {"member": "MoCp2(OH)2", "ωB97M-V": 6.17, "PBE0-D3(BJ)": 6.05, "r²SCAN-D4": 5.98, "B2GP-PLYP-D3(BJ)": 6.08}], "agreement": {"margin": 0.05, "all methods": {"on_each_member's_sign": {"agree": 3, "disagree": 0}, "on_each_pair's_order": {"agree": 3, "disagree": 0}}, "PBE0-D3(BJ) against ωB97M-V": {"on_each_member's_sign": {"agree": 3, "disagree": 0}, "on_each_pair's_order": {"agree": 3, "disagree": 0}, "mean_difference": -0.06, "mean_absolute_difference_as_percent_of_the_mean_size": 1.0, "mean_absolute_difference_in_changes_between_members_as_percent_of_their_mean_size": 20.0}, "r²SCAN-D4 against ωB97M-V": {"on_each_member's_sign": {"agree": 3, "disagree": 0}, "on_each_pair's_order": {"agree": 3, "disagree": 0}, "mean_difference": -0.0733, "mean_absolute_difference_as_percent_of_the_mean_size": 1.2, "mean_absolute_difference_in_changes_between_members_as_percent_of_their_mean_size": 32.7}, "B2GP-PLYP-D3(BJ) against ωB97M-V": {"on_each_member's_sign": {"agree": 3, "disagree": 0}, "on_each_pair's_order": {"agree": 3, "disagree": 0}, "mean_difference": -0.0733, "mean_absolute_difference_as_percent_of_the_mean_size": 1.7, "mean_absolute_difference_in_changes_between_members_as_percent_of_their_mean_size": 38.2}}}, {"quantity": "the adiabatic electron affinity, in eV", "methods_and_checks": ["Single points in PySCF, in a triple-zeta basis with diffuse functions (quadruple zeta for CCSD(T)), on ωB97X-D3(BJ) structures, with a shared spin–orbit shift and, unless the value is vertical, zero-point energy. A member may never have been made. Each ion has the lowest form that any start reached. Other isomers weren't searched for, and may lie lower. The check that follows covers only the members that are marked as within it. On 36 measured adiabatic electron affinities of transition metals' compounds (mostly oxides and carbonyls, with only two halides), ωB97M-V is off by a mean of 0.20 eV (9.8%), which passes the limit of 12% that was set beforehand, as do its trends."], "members": [{"member": "MoCp2", "note": "It's within the check.", "ωB97M-V": 0.45, "PBE0-D3(BJ)": 0.49, "r²SCAN-D4": 0.5, "B2GP-PLYP-D3(BJ)": 0.76}, {"member": "MoCp2(OH)", "ωB97M-V": 0.67, "PBE0-D3(BJ)": 0.69, "r²SCAN-D4": 0.7, "B2GP-PLYP-D3(BJ)": 0.87}, {"member": "MoCp2(OH)2", "note": "MoCp2(OH)2⁻ has 2 stretched or broken Mo–C bonds (3.74, 3.80 Å). So this value isn't comparable with an intact ion's. The methods disagree on the spin of MoCp2(OH)2⁻: the doublet is lower in B2GP-PLYP-D3(BJ), by up to 0.12 eV. The relaxed MoCp2(OH)2⁻ is taken as the quartet in every method.", "ωB97M-V": 0.75, "PBE0-D3(BJ)": 0.71, "r²SCAN-D4": 0.71, "B2GP-PLYP-D3(BJ)": 0.34}], "agreement": {"margin": 0.05, "all methods": {"on_each_member's_sign": {"agree": 3, "disagree": 0}, "on_each_pair's_order": {"agree": 1, "disagree": 2}}, "PBE0-D3(BJ) against ωB97M-V": {"on_each_member's_sign": {"agree": 3, "disagree": 0}, "on_each_pair's_order": {"agree": 2, "disagree": 0, "too_close_to_tell": 1}, "mean_difference": 0.00667, "mean_absolute_difference_as_percent_of_the_mean_size": 5.3, "mean_absolute_difference_in_changes_between_members_as_percent_of_their_mean_size": 26.7}, "r²SCAN-D4 against ωB97M-V": {"on_each_member's_sign": {"agree": 3, "disagree": 0}, "on_each_pair's_order": {"agree": 2, "disagree": 0, "too_close_to_tell": 1}, "mean_difference": 0.0133, "mean_absolute_difference_as_percent_of_the_mean_size": 6.4, "mean_absolute_difference_in_changes_between_members_as_percent_of_their_mean_size": 30.0}, "B2GP-PLYP-D3(BJ) against ωB97M-V": {"on_each_member's_sign": {"agree": 3, "disagree": 0}, "on_each_pair's_order": {"agree": 1, "disagree": 2}, "mean_difference": 0.0333, "mean_absolute_difference_as_percent_of_the_mean_size": 49.2, "mean_absolute_difference_in_changes_between_members_as_percent_of_their_mean_size": 240.0}}}, {"quantity": "the peak of the total cross section for ionisation by electrons, in Å²", "methods_and_checks": ["The binary-encounter-Bethe (BEB) model, on PySCF's Hartree–Fock orbitals with its threshold moved to DFT's ionisation energy, or on G₀W₀'s levels from ωB97X-D3(BJ). Both have core potentials beyond Ne. On 1 measured peak cross section of a transition metal's compound, BEB on Hartree–Fock's levels is off by 0.30 Å² (2.0%), but that is too few to judge."], "members": [{"member": "MoCp2", "BEB on Hartree–Fock's levels": 27.6, "BEB on G₀W₀'s levels": 32.4}, {"member": "MoCp2(OH)", "BEB on Hartree–Fock's levels": 28.8, "BEB on G₀W₀'s levels": 34.0}, {"member": "MoCp2(OH)2", "BEB on Hartree–Fock's levels": 30.2, "BEB on G₀W₀'s levels": 35.4}], "agreement": {"BEB on G₀W₀'s levels against BEB on Hartree–Fock's levels": {"on_each_member's_sign": {"agree": 3, "disagree": 0}, "on_each_pair's_order": {"agree": 3, "disagree": 0}, "mean_difference": 5.07, "mean_absolute_difference_as_percent_of_the_mean_size": 17.6, "mean_absolute_difference_in_changes_between_members_as_percent_of_their_mean_size": 15.4}}}, {"quantity": "the mean static electronic polarisability, in Å³", "methods_and_checks": ["ωB97M-V without its VV10 term, in PySCF, with all electrons in x2c-TZVPPall and diffuse functions. The polarisability is the electronic part alone, from the dipole in small static fields. The check that follows covers only the members that are marked as within it. On 16 measured polarisabilities (of hydrides, halides, three metallocenes and OsO4), ωB97M-V is off by a mean of 0.31 Å³ (3.6%), which passes the limit of 6% that was set beforehand, as do its trends."], "members": [{"member": "MoCp2", "ωB97M-V": 20.5}, {"member": "MoCp2(OH)", "ωB97M-V": 21.1}, {"member": "MoCp2(OH)2", "ωB97M-V": 22.1}]}]}